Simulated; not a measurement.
{"material": "amorphous Sn₅₆Zn₄₄ oxide", "family": "amorphous oxide semiconductors", "design": {"base": "Zn", "second": "Sn", "second_percent": 56, "third": null, "third_percent": 0, "fourth": null, "fourth_percent": 0}, "nominal_atomic_percent": {"O": 60.94, "Sn": 21.88, "Zn": 17.19}, "method": "One cell of this glass, which learned potentials quenched from the melt and DFT then relaxed. One cell's values scatter about the glass's. Springs kept the hot anions from pairing. So fast a quench leaves more disorder than a real glass has, and the composition may really crystallise or unmix. VASP then calculated the cells in r²SCAN+rVV10 at one k-point, without spin. A cell counts as relaxed if no force is over 0.15 eV/Å. A learned potential proposes how the ions follow a strain or a field, and directions in which it slides are pinned. That can leave one cell's modulus a fifth too high. The moduli are Voigt's averages, an upper bound. Neighbours are counted within 1.32 times the cation's usual distance to its three nearest anions, and their means are over the cations. The mean bond length averages each kind of bond's median. The formation energy is from the elements' crystals and molecules, whose runs had their own cutoff and k-meshes, with no correction. The electrons' responses are plain r²SCAN's. The spectrum is of independent electrons on a finer mesh, with the empty bands raised by HSE06's shift. Tauc's line is fitted where α is 30,000 to 200,000 per cm, and no gap is given where it ends well below the cells' lowest transitions. The index is at 633 nm, from ε∞ in a finite field, with that spectrum's dispersion.", "check_against_measurements": {"summary": "Against measurements on dense films and bulk glasses of oxides and oxynitrides, this method's mean error, and its root-mean-square error in a change, were: density 1% low and 5% (45 cases); Young's modulus 18% low and 21% (29 cases); index 1% high and 3% (34 cases); dielectric constant κ 3% low and 37% (76 cases); Tauc gap 13% low and 23% (31 cases, and 1 with no value). Over amorphous materials of all sorts, they were 1% high and 2% for 50 bond lengths, and 1% high and 13% for 53 coordination numbers. No formation energy or thermal conductivity was compared.", "properties": {"density": {"bar": "met", "least_change_taken_as_resolved": "12%"}, "Young's modulus": {"bar": "missed, with an error in a change of 21% (23% among films), against a bar of 11% and 64% for predicting no change", "least_change_taken_as_resolved": "26%"}, "refractive index": {"bar": "missed, with an error in a change of 4.1% among films, against a bar of 3.5% and 19% for predicting no change", "least_change_taken_as_resolved": "7%"}, "dielectric constant κ": {"bar": "missed, with an error in a change of 37% (45% among films), against a bar of 15% and 90% for predicting no change", "least_change_taken_as_resolved": "57%"}, "mean bond length": {"bar": "missed, with an error in a change of 2.7% among films, against a bar of 2% and 22% for predicting no change", "least_change_taken_as_resolved": "4%"}, "mean coordination number": {"bar": "missed, with an error in a change of 13% (15% among films), against a bar of 10% and 69% for predicting no change", "least_change_taken_as_resolved": "17%"}}}, "atoms_in_the_cell": {"O": 61, "Sn": 22, "Zn": 17}, "density_g_per_cm3": 6.34, "youngs_modulus_gpa": 117.218, "mean_coordination": 5.205, "mean_bond_length_angstrom": 2.037, "formation_energy_ev_per_atom": -1.704, "bulk_modulus_gpa": 105.173, "shear_modulus_gpa": 44.595, "failures": [], "structure_from_the_learned_potential": {"cubic_cell_side_angstrom": 10.736, "positions_angstrom": {"O": [[0.64, 6.89, 3.385], [1.868, 8.939, 5.054], [7.093, 7.399, 6.732], [0.433, 2.927, 10.072], [8.0, 5.256, 10.619], [3.933, 7.796, 0.347], [0.011, 5.906, 0.674], [0.061, 0.972, 4.624], [2.813, 6.038, 2.371], [10.078, 9.468, 3.198], [8.455, 5.08, 7.592], [10.335, 10.35, 9.016], [7.109, 7.671, 9.691], [2.992, 1.031, 4.371], [10.115, 4.028, 2.472], [9.329, 8.487, 0.568], [7.394, 9.836, 8.08], [6.062, 9.517, 1.55], [6.139, 6.491, 4.399], [9.84, 7.492, 8.762], [5.96, 1.699, 0.43], [3.507, 0.884, 1.422], [3.375, 6.84, 5.383], [7.384, 4.076, 2.239], [6.584, 3.679, 9.118], [2.203, 0.835, 9.866], [8.311, 1.297, 2.97], [7.011, 3.874, 4.718], [1.273, 8.651, 10.573], [5.487, 1.438, 3.444], [2.125, 3.183, 2.01], [2.468, 5.62, 10.084], [2.607, 10.48, 7.316], [9.427, 3.124, 5.38], [4.914, 4.037, 1.355], [5.835, 5.143, 7.15], [9.482, 6.188, 5.382], [5.132, 5.781, 9.708], [4.942, 9.578, 5.918], [8.099, 0.047, 10.412], [8.291, 7.185, 2.806], [4.161, 4.064, 3.962], [4.3, 8.706, 3.224], [5.718, 6.407, 1.867], [0.542, 5.3, 8.333], [8.775, 1.853, 8.333], [1.452, 4.256, 4.637], [7.479, 0.684, 5.767], [1.993, 9.348, 2.33], [5.289, 1.431, 8.407], [9.126, 9.151, 5.58], [8.672, 2.662, 0.409], [3.551, 3.115, 9.494], [3.196, 4.657, 7.448], [4.577, 2.58, 6.182], [1.499, 2.44, 7.125], [4.476, 7.767, 7.832], [1.808, 8.051, 8.129], [6.961, 9.472, 4.131], [4.381, 10.014, 10.098], [0.017, 0.623, 0.95]], "Sn": [[6.393, 7.999, 2.904], [8.652, 9.011, 9.435], [1.733, 3.702, 8.651], [4.239, 1.262, 10.114], [6.817, 3.522, 0.368], [0.794, 6.804, 9.732], [4.081, 5.836, 0.702], [8.999, 0.137, 4.467], [3.735, 2.324, 2.959], [8.644, 3.218, 3.557], [7.017, 5.788, 8.839], [4.939, 3.47, 7.931], [1.139, 4.883, 2.775], [3.171, 8.689, 6.6], [3.96, 9.54, 1.315], [9.67, 7.714, 4.186], [2.547, 7.664, 3.638], [5.821, 4.858, 3.236], [0.162, 9.426, 1.352], [1.554, 9.934, 8.946], [7.03, 9.326, 6.209], [9.681, 1.327, 10.027]], "Zn": [[5.295, 8.356, 9.593], [1.484, 10.584, 4.105], [7.126, 0.446, 1.424], [7.102, 0.934, 8.613], [5.27, 6.771, 6.191], [9.973, 6.285, 7.22], [8.79, 6.645, 0.994], [9.872, 4.186, 0.364], [3.58, 6.239, 8.533], [6.173, 2.068, 5.205], [3.087, 4.756, 5.497], [8.81, 3.263, 7.174], [3.048, 1.402, 6.394], [0.574, 2.701, 5.433], [1.541, 1.831, 0.75], [7.599, 5.622, 5.772], [4.947, 10.48, 4.221]]}}, "structure_relaxed_by_dft": {"cubic_cell_side_angstrom": 10.716, "positions_angstrom": {"O": [[0.636, 6.897, 3.376], [1.871, 8.933, 5.044], [7.09, 7.379, 6.716], [0.412, 2.925, 10.048], [8.0, 5.234, 10.6], [3.938, 7.77, 0.334], [0.034, 5.89, 0.708], [0.085, 0.965, 4.616], [2.811, 6.04, 2.354], [10.039, 9.456, 3.195], [8.454, 5.069, 7.588], [10.319, 10.321, 8.995], [7.093, 7.644, 9.682], [3.022, 1.038, 4.341], [10.081, 4.025, 2.46], [9.323, 8.452, 0.569], [7.352, 9.81, 8.079], [6.047, 9.494, 1.53], [6.11, 6.496, 4.389], [9.828, 7.48, 8.75], [5.944, 1.68, 0.415], [3.503, 0.879, 1.417], [3.358, 6.822, 5.379], [7.357, 4.056, 2.235], [6.587, 3.651, 9.09], [2.183, 0.85, 9.837], [8.305, 1.28, 2.97], [7.007, 3.887, 4.715], [1.283, 8.639, 10.567], [5.505, 1.463, 3.416], [2.118, 3.19, 1.995], [2.459, 5.603, 10.072], [2.599, 10.466, 7.301], [9.397, 3.085, 5.371], [4.888, 4.0, 1.359], [5.836, 5.126, 7.131], [9.486, 6.164, 5.369], [5.122, 5.73, 9.676], [4.931, 9.568, 5.898], [8.085, 0.035, 10.407], [8.266, 7.158, 2.82], [4.148, 4.07, 3.956], [4.297, 8.686, 3.219], [5.718, 6.385, 1.851], [0.538, 5.293, 8.334], [8.757, 1.825, 8.311], [1.436, 4.259, 4.601], [7.467, 0.687, 5.77], [1.993, 9.339, 2.329], [5.25, 1.422, 8.38], [9.116, 9.132, 5.597], [8.647, 2.637, 0.421], [3.541, 3.12, 9.494], [3.185, 4.655, 7.44], [4.57, 2.593, 6.166], [1.494, 2.444, 7.11], [4.48, 7.76, 7.815], [1.815, 8.025, 8.115], [6.965, 9.458, 4.119], [4.332, 9.991, 10.058], [0.014, 0.619, 0.948]], "Sn": [[6.37, 7.989, 2.9], [8.629, 8.991, 9.423], [1.727, 3.697, 8.646], [4.215, 1.261, 10.095], [6.805, 3.5, 0.362], [0.793, 6.795, 9.735], [4.078, 5.812, 0.692], [8.997, 0.141, 4.484], [3.75, 2.348, 2.919], [8.629, 3.204, 3.541], [7.013, 5.774, 8.821], [4.923, 3.473, 7.924], [1.122, 4.896, 2.736], [3.169, 8.678, 6.587], [3.948, 9.511, 1.301], [9.648, 7.705, 4.19], [2.545, 7.649, 3.636], [5.814, 4.857, 3.241], [0.157, 9.408, 1.362], [1.558, 9.912, 8.932], [7.01, 9.307, 6.199], [9.66, 1.318, 10.009]], "Zn": [[5.3, 8.37, 9.554], [1.509, 10.576, 4.072], [7.112, 0.451, 1.451], [7.067, 0.936, 8.603], [5.258, 6.741, 6.179], [9.97, 6.273, 7.208], [8.757, 6.623, 1.009], [9.844, 4.178, 0.348], [3.56, 6.246, 8.513], [6.171, 2.078, 5.206], [3.062, 4.74, 5.492], [8.788, 3.253, 7.171], [3.047, 1.403, 6.375], [0.575, 2.706, 5.414], [1.531, 1.832, 0.757], [7.6, 5.606, 5.763], [4.912, 10.5, 4.213]]}}, "run_times": ["melt and quench on the learned potential PET-MAD-S 1.6 (with VASP's single points, to correct its pressure), 5 runs (100 atoms): 2,386 to 5,688 s each on 16 vCPUs (AMD EPYC, Intel Xeon).", "r²SCAN+rVV10 relaxation in VASP, 6 runs (100 to 102 atoms): 792 to 1,995 s each on 16 vCPUs (AMD EPYC, Intel Xeon).", "r²SCAN response to a field in VASP, 4 runs (100 to 102 atoms): 1,778 to 4,113 s each on 16 vCPUs (AMD EPYC, Intel Xeon).", "r²SCAN+rVV10 force constants in VASP, 4 runs (100 to 102 atoms): 1,303 to 2,174 s each on 16 vCPUs (AMD EPYC, Intel Xeon).", "r²SCAN+rVV10 elastic constants in VASP, 6 runs (100 to 102 atoms): 2,358 to 4,470 s each on 16 vCPUs (AMD EPYC, Intel Xeon).", "HSE06 levels in VASP, 4 runs (100 to 102 atoms): 219 to 351 s each on 16 vCPUs (AMD EPYC, Intel Xeon).", "r²SCAN optical spectrum in VASP, 4 runs (100 to 102 atoms): 1,439 to 2,135 s each on 16 vCPUs (AMD EPYC, Intel Xeon).", "melt and quench on the learned potential PET-MAD-S 1.6 (102 atoms): 6,243 s on 4 vCPUs (Intel Xeon)."]}